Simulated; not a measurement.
{"formula": "TlErP2Se6", "space_group": "P2_1", "property": "lattice thermal conductivity", "of": {"temperature_K": 600}, "method": {"name": "the phonons' Boltzmann equation with three-phonon, four-phonon and isotope scattering, and wave-like tunnelling between branches, on forces from r²SCAN+rVV10", "program": "Our DFT code, phono3py 4.13 and FourPhonon 1.3, with our own scripts for the force constants", "known_error": "In our test of r²SCAN near 300 K on 7 crystals with such strongly damped phonons, it was typically a factor of 1.4 from the measured value, and mostly too low."}, "notes": ["The crystal is taken as perfectly ordered, and any mixing of its elements on one kind of site, as in a solid solution, would usually lower the conductivity, and greatly if their masses differ widely.", "The conductivity is a mean over directions, for the perfect lattice as it is at 0 K, whether or not that survives to this temperature.", "The force constants were fitted to the forces in 142 randomly displaced supercells, with Born charges found by perturbation theory in our DFT code with r²SCAN.", "The strongest bonds set the cubic forces' share, which says little of a loosely held atom.", "The carriers' medians are weighted by the heat that each mode carries, and that of the free path needn't be the product of the other two. These medians follow whichever modes still carry the heat, so more scattering can raise them.", "Branches are counted from the lowest at each wavevector.", "The phonons' mesh has 315 wavevectors, and a listed mode's share of the heat is that of all its equivalent wavevectors together. The modes nearest Γ also stand for the longer waves that the mesh misses, so their shares, and those of the lowest frequencies, depend on the mesh. The four-phonon rates are sampled at random, so the lifetime and share of a mode that is scattered mostly that way can be far off.", "Tunnelling between branches is in the conductivity, and is left out of the shares of the heat and of the medians.", "The 4f levels of Er, which scatter phonons and hold heat in a real crystal, are left out.", "An element's sites are numbered in the order in which the structure lists them.", "Wavevectors q are in the reciprocal axes of the conventional cell.", "The vibrations are calculated without spin–orbit coupling, which can shift them with such heavy atoms.", "Our tests of these vibrations against measurement had no crystal with a partly filled 4f shell in the core.", "The remaining notes are on the crystal's structure and ground state.", "Er is calculated as trivalent, with its 4f electrons held in the core, so their moment and levels are left out. Its PAW file is pslibrary's, regenerated with an added f projector that was set by agreement with VASP.", "The gap in r²SCAN+rVV10 is typically 20 to 30% too narrow, by our tests.", "The ground state's values with spin–orbit coupling are our DFT code's without it, plus the changes that VASP finds in r²SCAN, since our DFT code can't add it with our PAW files that hold 4f electrons in the core."], "caution": "Some of these results are doubtful; see the notes after them.", "values": {"conductivity_W_per_m_K": 0.41, "conductivity_by_axis_W_per_m_K": {"a": 0.48, "b": 0.47, "c": 0.29}, "isotopically_pure_conductivity_W_per_m_K": 0.41, "conductivity_in_100_nm_grains_W_per_m_K": 0.36, "conductivity_by_axis_within_one_100_nm_grain_W_per_m_K": {"a": 0.4, "b": 0.42, "c": 0.25}, "frequency_below_which_heat_is_carried_in_100_nm_grains_cm-1": {"50%": 22, "90%": 60}, "percent_of_heat_by_the_lowest_three_branches_in_100_nm_grains": 77, "lattice_thermal_diffusivity_mm2_per_s": 0.26, "isochoric_heat_capacity_MJ_per_m3_K": 1.58, "heat_carriers": {"median_free_path_nm": 19, "median_speed_km_per_s": 1.5, "median_lifetime_ps": 9.8, "percent_of_heat_capacity_that_carries_half_the_heat": 0.3}, "frequency_below_which_heat_is_carried_cm-1": {"50%": 19, "90%": 56}, "percent_of_heat_by_frequency_cm-1": {"0 to 10": 8, "10 to 20": 44, "20 to 30": 27, "30 to 40": 4, "40 to 50": 4, "50 to 60": 4, "60 to 70": 2, "70 to 80": 1, "80 to 90": 1, "over 90": 5}, "percent_of_heat_by_branch": {"1": 28, "2": 27, "3": 26, "4": 1, "5": 1, "6": 1, "7 to 60": 16}, "modes_that_carry_the_most_heat": [{"branch": 3, "at": "q = (1/9, 0, 0)", "equivalent_wavevectors": 2, "frequency_cm-1": 18, "speed_km_per_s": 2.9, "lifetime_ps": 27, "percent_of_heat": 6.7}, {"branch": 3, "at": "q = (0, 1/7, 0)", "equivalent_wavevectors": 2, "frequency_cm-1": 18, "speed_km_per_s": 2.6, "lifetime_ps": 18, "percent_of_heat": 4.2}, {"branch": 3, "at": "q = (0, 0, 1/5)", "equivalent_wavevectors": 2, "frequency_cm-1": 16, "speed_km_per_s": 2.4, "lifetime_ps": 16, "percent_of_heat": 3.3}, {"branch": 3, "at": "q = (1/9, 1/7, 0)", "equivalent_wavevectors": 4, "frequency_cm-1": 25, "speed_km_per_s": 2.5, "lifetime_ps": 9.1, "percent_of_heat": 3.2}, {"branch": 2, "at": "q = (1/9, 0, 0)", "equivalent_wavevectors": 2, "frequency_cm-1": 10, "speed_km_per_s": 1.8, "lifetime_ps": 36, "percent_of_heat": 3.2}, {"branch": 1, "at": "q = (1/9, 0, 0)", "equivalent_wavevectors": 2, "frequency_cm-1": 8, "speed_km_per_s": 1.6, "lifetime_ps": 38, "percent_of_heat": 3.0}, {"branch": 1, "at": "q = (0, 1/7, 0)", "equivalent_wavevectors": 2, "frequency_cm-1": 11, "speed_km_per_s": 1.7, "lifetime_ps": 28, "percent_of_heat": 2.9}, {"branch": 2, "at": "q = (1/9, 1/7, 0)", "equivalent_wavevectors": 4, "frequency_cm-1": 15, "speed_km_per_s": 1.7, "lifetime_ps": 15, "percent_of_heat": 2.6}], "heat_capacity_weighted_anharmonic_linewidth_percent_of_frequency": 5.2, "cubic_forces_at_classical_thermal_displacements_percent_of_harmonic": 25, "four_phonon_percent_of_heat_carrying_phonons_scattering": 16, "tunnelling_percent_of_conductivity": 33}, "structure": {"cell": {"a": 6.729, "b": 7.481, "c": 10.188, "beta": 90.87}, "sites": [["Tl", "2a", 0.1787, 0, 0.491], ["Er", "2a", 0.2853, 0.776, 0.9981], ["P", "2a", 0.186, 0.2858, 0.8233], ["P", "2a", 0.3142, 0.5068, 0.7028], ["Se", "2a", 0.094, 0.6905, 0.2587], ["Se", "2a", 0.1011, 0.7204, 0.7315], ["Se", "2a", 0.1248, 0.4136, 0.0157], ["Se", "2a", 0.354, 0.4113, 0.5077], ["Se", "2a", 0.4261, 0.084, 0.8309], ["Se", "2a", 0.4262, 0.0868, 0.171]], "relaxed_in": "r²SCAN+rVV10", "starting_structure": "a calculated one from the Materials Project"}, "ground_state": {"method": "r²SCAN+rVV10", "program": "our DFT code", "energy_above_hull_meV_per_atom": 0, "magnetic_order_without_4f_moments": "none"}, "notes_on_the_results": {"notes": ["The conductivity would be 15% higher without four-phonon scattering, and unchanged in the relaxation-time approximation.", "Our own correction for the longest sound waves, which phono3py's mesh samples poorly, gives 14% of the conductivity.", "The grains' walls are taken to scatter every phonon. The conductivity in grains includes 0.14 W/(m K) of tunnelling, which was calculated again with the walls' scattering added to the modes' widths. The values by axis within one grain include tunnelling.", "Tunnelling isn't calculated again for the mean values without four-phonon scattering and with one isotope of each element, but is held at 0.13 W/(m K).", "By the fitted force constants, the lowest optical mode at Γ is 34 cm⁻¹, with 76% of its kinetic energy on Tl and 20% on Se (13% on Se4); and the lowest mode of the waves that double the cell, at q = (0, 0, 1/2), is 18 cm⁻¹, moving the atoms mostly along a, with 54% of its kinetic energy on Se (11% on Se5 and 10% on Se6), 25% on Er and 14% on Tl. Under 40 cm⁻¹ the fit can be off by tens of cm⁻¹, and can hide a weak instability. A mode can be low because its atoms are heavy, so these shares needn't show which atom is held most loosely.", "At 600 K its phonons are strongly damped. Heat then also shifts their frequencies, which is left out, and can change the value by a third or more.", "A separate calculation of its harmonic spectrum, by frozen waves, found no imaginary mode at its own wavevectors."]}, "run_times": {"this_property": ["Drawing of randomly displaced supercells: 4 s on 4 vCPUs (Intel Xeon).", "Our DFT code, r²SCAN+rVV10 single point, 146 runs: from 14 s (80 atoms, 4 k-points) to 3.2 min (100 atoms, 2×2×2 k-mesh) on 16 vCPUs, summing to 2.2 h.", "Our DFT code, r²SCAN DFPT permittivity and Born charges with their ground state (20 atoms, 36 k-points, 4×4×4 k-mesh for the field's response in a reduced basis): 11 min on 16 vCPUs (Intel Xeon).", "phono3py and FourPhonon, phonon Boltzmann transport with three-phonon scattering and randomly sampled four-phonon processes, after a fit of force constants to given forces (20 atoms, 315 three-phonon q-points): 13 min on 16 vCPUs (AMD EPYC).", "Together these used 41 vCPU-hours."]}}